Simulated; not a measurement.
{"formula": "Ca6Ni2Ag", "space_group": "Immm", "property": "vacancy", "of": {"defect": "Ca vacancy", "site": ["Ca", "8l", 0, 0.2977, 0.2224], "charge": 0}, "method": {"name": "r²SCAN supercell, relaxed in a fixed cell", "program": "dft", "known_error": "In 25 pure metals the vacancy's energy was 0.3 eV from the measured one on average and up to 1.1 eV off; no alloy or metallic compound was checked, and of magnetic compounds only two oxides, whose O vacancies were 0.3 and 0.9 eV too high."}, "notes": ["It is in a supercell of 54 atoms that repeats every 10.0 Å.", "In the compound the chemical potential of Ca is at most its element's, and wherever it is lower, the vacancy costs less by as much.", "An element's sites are numbered in the order in which the structure lists them."], "caution": "Some of these results are doubtful; see the notes after them.", "values": {"formation_energy_with_its_atom_put_in_its_element_eV": 1.17, "the_same_with_no_atom_moved_eV": 1.55, "element_as": "fcc Ca (space group Fm-3m)", "change_of_net_moment_muB": null}, "structure": {"cell": {"a": 9.725, "b": 9.97, "c": 10.468}, "sites": [["Ca", "8l", 0, 0.2977, 0.2224], ["Ca", "8m", 0.1933, 0, 0.1764], ["Ca", "8n", 0.2927, 0.3189, 0], ["Ni", "4g", 0, 0.1168, 0], ["Ni", "4i", 0, 0, 0.3908], ["Ag", "2b", 0, 0.5, 0.5], ["Ag", "2d", 0.5, 0, 0.5]], "relaxed_in": "r²SCAN", "starting_structure": "a calculated one from the Alexandria database"}, "ground_state": {"method": "r²SCAN", "program": "dft", "energy_above_hull_meV_per_atom": 54, "magnetic_order": "none"}, "notes_on_the_results": {"notes": ["Of the sites that DFT relaxed, the cheapest is Ca1.", "Relaxing moves the nearest atoms: 2 Ni by between 0.12 Å inwards and 0.24 Å outwards; 1 Ag by 0.64 Å inwards. The only distance that shortens by 0.4 Å or more, to under 3.6 Å, is Ag–Ni, from 3.82 to 2.91 Å.", "A learned potential (PET-OMat) gave DFT its first guesses, and found no other low minimum by pushing the atoms around this vacancy. From the undistorted crystal, DFT reached the same energy. Also relaxed: Ca3, 0.17 eV higher (its largest move is Ag's 0.65 Å and its shortest new contact is Ag–Ni at 2.90 Å); Ca2, 0.40 eV higher (its largest move is Ca's 0.86 Å and its shortest new contact is Ca–Ni at 3.03 Å). Part of that comparison is only on the relaxation's coarser k-points.", "It came out with a moment of 0.9 μB, which isn't settled, since r²SCAN gives false moments to some non-magnetic metals."]}, "run_times": {"this_property": ["The learned potential PET-OMat, relaxations of a supercell with a vacancy (53 atoms, 3 defect positions): 76 s on 16 vCPUs (AMD EPYC).", "r²SCAN relaxation in a fixed cell, 13 runs (9 k-points): from 54 s (53 atoms, 5 steps) to 4.7 min (53 atoms, spin-polarised, 4 steps) on 16 vCPUs, summing to 34 min.", "r²SCAN single point, 22 runs: from 90 s (18 atoms, 360 k-points) to 45 min (53 atoms, 120 k-points, spin-polarised) on 16 vCPUs, summing to 2.6 h.", "r²SCAN single point (18 atoms, 3×3×3 k-mesh): 12 s on 4 vCPUs (AMD EPYC).", "Together these used 52 vCPU-hours.", "Its runs, timed or not, include those on the perfect crystal, but not any shared ones behind its element's energy."]}}